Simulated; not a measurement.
{"formula": "PbB5O7F3", "space_group": "Cmc2_1", "property": "Pockels effect", "method": {"name": "r²SCAN perturbation theory for χ⁽²⁾, the Raman tensors, the Born charges and the vibrations at Γ, in a clamped cell at 0 K and at low optical frequency", "program": "The DFT code, with our own scripts for combining those by Veithen, Gonze and Ghosez's formula", "known_error": "In our tests on ten bulk crystals with gaps over 1.5 eV in r²SCAN, a main entry was typically 16% from the measured one and 0.6 to 1.3 times it, but three or four times off against films of AlN and GaN, and other entries were rougher."}, "notes": ["r is in Voigt's notation, with x, y and z along a, b and c. Symmetry gives the entries that aren't listed, and all change sign in the inverted crystal.", "Each largest value is over all polarisations of the light and directions of the field. The field's sense, which isn't given, is the one that makes r positive, and its parts' signs follow that.", "A field E changes the refractive index n by −n³rE/2.", "Where a cation has a lone pair, as Pb, Bi and Sn can, r²SCAN can greatly overstate the polar distortion, as it did in PbTiO₃ and Sn₂P₂S₆.", "The values leave out spin–orbit coupling.", "The remaining notes are on the crystal's structure and ground state.", "The gap in r²SCAN is typically 20 to 30% too narrow, by our tests.", "With spin–orbit coupling a gap in r²SCAN is usually too narrow, so it needn't be nearer the real one than the gap without."], "structure": {"cell": {"a": 10.05, "b": 8.762, "c": 8.091}, "sites": [["Pb", "4a", 0, 0.232, 0], ["B", "4a", 0, 0.178, 0.3879], ["B", "8b", 0.1354, 0.3586, 0.5794], ["B", "8b", 0.2327, 0.2386, 0.3241], ["O", "4a", 0, 0.3136, 0.503], ["O", "8b", 0.1142, 0.1751, 0.2805], ["O", "8b", 0.1526, 0.2816, 0.7363], ["O", "8b", 0.2417, 0.3223, 0.4657], ["F", "4a", 0, 0.0471, 0.4931], ["F", "8b", 0.1327, 0.4819, 0.1036]], "relaxed_in": "r²SCAN", "starting_structure": "a measured one from the Crystallography Open Database"}, "values": {"largest_r_pm_per_V": 2.46, "largest_n3r_pm_per_V": 11.4, "largest_n3r_over_the_permittivity_along_the_field_pm_per_V": 1.33, "of_the_largest_r": {"light_polarised": "at θ = 55° from z and φ = 0° from x", "field": "at θ = 65° from z and φ = 0° from x", "electrons_part_pm_per_V": 1.07, "ions_part_pm_per_V": 1.38, "clamped_permittivity_along_the_field": 8.79, "vibrations_that_give_most": [{"frequency_cm-1": 93, "part_pm_per_V": 1.14, "kinetic_energy": "38% on Pb, 32% on F and 23% on O"}]}, "of_the_largest_n3r_over_the_permittivity": {"light_polarised": "at θ = 69° from z and φ = 0° from x", "field": "at θ = 36° from z and φ = 0° from x", "refractive_index": 1.675, "r_pm_per_V": 2.37, "electrons_part_pm_per_V": 1.04, "ions_part_pm_per_V": 1.33, "clamped_permittivity_along_the_field": 8.39, "vibrations_that_give_most": [{"frequency_cm-1": 93, "part_pm_per_V": 0.53, "kinetic_energy": "38% on Pb, 32% on F and 23% on O"}, {"frequency_cm-1": 103, "part_pm_per_V": 0.44, "kinetic_energy": "40% on O, 37% on Pb and 14% on B"}]}, "r_pm_per_V": {"r51": 2.36, "r13": 2.25, "r33": -1.42, "r42": -0.69, "r23": 0.14}, "electrons_parts_pm_per_V": {"r51": 1.04, "r13": 1.0, "r33": -0.7, "r42": -0.48, "r23": -0.55}, "ions_parts_pm_per_V": {"r51": 1.32, "r13": 1.25, "r33": -0.72, "r42": -0.21, "r23": 0.69}, "refractive_indices_for_light_polarised": {"along a": 1.678, "along b": 1.543, "along c": 1.649}}, "ground_state": {"method": "r²SCAN", "program": "dft", "energy_above_hull_meV_per_atom": 0, "magnetic_order": "none"}, "notes_on_the_results": {"notes": ["The electrons' response keeps r²SCAN's own gap, which is about 6.3 eV on its k-mesh, though a mesh can miss the band edges. The cell is clamped, as above its acoustic resonances, so the part that a piezoelectric strain adds is left out.", "The product n³r is largest for about the same light and field as r."]}, "run_times": {"this_property": ["r²SCAN DFPT Raman tensors and χ⁽²⁾ with their ground state (32 atoms, 18 k-points, 48-point k-mesh for the density and further k-points of its own for the field's response): 3.4 min on 16 vCPUs (Intel Xeon).", "r²SCAN DFPT Γ-point phonons, permittivity and Born charges with their ground state (32 atoms, 32 k-points, further k-points of its own for the field's response): 2.5 min on 16 vCPUs (Intel Xeon).", "Together these used 94 vCPU-minutes."]}}